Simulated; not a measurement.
{"formula": "Ra2YAg5S6", "space_group": "C2/m", "property": "electric field gradients and quadrupole couplings", "method": {"name": "r²SCAN", "program": "dft", "known_error": "In our tests on 74 crystals, 83 quadrupole couplings of various elements lay typically 10% from the measured ones, and within 25% four times in five, though small ones can be far off."}, "notes": ["The gradients are for atoms at rest. Vzz is the tensor's principal value of largest size. A coupling is the size of eQVzz/h, for the isotope's tabulated quadrupole moment Q (Stone, IAEA, INDC(NDS)-0833, 2021). A site's number counts its element's sites in the structure's order.", "We haven't compared a gradient at Ra with measurement, so the known error doesn't cover it.", "The values leave out spin–orbit coupling.", "The remaining notes are on the crystal's structure and ground state.", "Nearly all the compounds of Ra from which the hull is built are copies of like elements' compounds, so a missing competing phase is likelier than usual.", "r²SCAN puts Cu's and Ag's filled d levels too high, so such a compound's gap is typically 0.6 to 1.1 eV too narrow, and can close."], "caution": "Some of these results are doubtful; see the notes after them.", "structure": {"cell": {"a": 14.142, "b": 4.248, "c": 11.213, "beta": 94.31}, "sites": [["Ag", "2a", 0, 0, 0], ["Ag", "4i", 0.0217, 0, 0.2519], ["Ag", "4i", 0.3615, 0, 0.0426], ["Ra", "4i", 0.252, 0, 0.7081], ["Y", "2d", 0, 0.5, 0.5], ["S", "4i", 0.1231, 0, 0.4532], ["S", "4i", 0.1584, 0, 0.0925], ["S", "4i", 0.419, 0, 0.2663]], "relaxed_in": "r²SCAN", "starting_structure": "a guess, made by putting other elements into another crystal's structure, with its cell estimated from like compounds, by learned potentials and a fit to DFT's volumes"}, "values": {"sites": {"Ag1": {"Vzz_1e21_V_per_m2": -15.1, "asymmetry": 0.23}, "Ag2": {"Vzz_1e21_V_per_m2": -1.25, "asymmetry": 0.96}, "Ag3": {"Vzz_1e21_V_per_m2": 10.7, "asymmetry": 0.1}, "Ra": {"Vzz_1e21_V_per_m2": -6.04, "asymmetry": 0.68}, "Y": {"Vzz_1e21_V_per_m2": 2.96, "asymmetry": 0.45}, "S1": {"Vzz_1e21_V_per_m2": 2.51, "asymmetry": 0.99, "isotope": "33S", "quadrupole_coupling_size_MHz": 4.21, "highest_NQR_line_MHz": 2.42}, "S2": {"Vzz_1e21_V_per_m2": 4.51, "asymmetry": 0.22, "Vzz_axis": "at 14° to its shortest bond (to Ag)", "isotope": "33S", "quadrupole_coupling_size_MHz": 7.57, "highest_NQR_line_MHz": 3.81}, "S3": {"Vzz_1e21_V_per_m2": -1.62, "asymmetry": 0.48, "Vzz_axis": "at 87° to its shortest bond (to Ag)", "isotope": "33S", "quadrupole_coupling_size_MHz": 2.71, "highest_NQR_line_MHz": 1.41}}}, "ground_state": {"method": "r²SCAN", "program": "dft", "energy_above_hull_meV_per_atom": 0, "magnetic_order": "none"}, "notes_on_the_results": {"notes": ["By Löwdin's projections, S1's p orbital along the axis of Vzz holds 1.61 electrons, and the two across it 1.63 each on average; S2's p orbital along the axis of Vzz holds 1.57 electrons, and the two across it 1.67 each on average; S3's p orbital along the axis of Vzz holds 1.66 electrons, and the two across it 1.63 each on average. These counts move charge from anions to cations, so they compare only between sites with like neighbours, and to about 0.03 electron. In our tests an imbalance of under 0.2 electron followed the gradient poorly.", "Where the asymmetry is near 1, Vzz's sign and axis say little."]}, "run_times": {"this_property": ["r²SCAN single point with electric field gradients (14 atoms, 120 k-points): 45 s on 4 vCPUs (Intel Xeon).", "r²SCAN single point (14 atoms, 120 k-points): 70 s on 4 vCPUs (Intel Xeon).", "Together these used 7.7 vCPU-minutes."]}}